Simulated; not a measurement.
{"formula": "BaZn2F6", "space_group": "P-31m", "property": "band gap", "method": {"name": "HSE06, without phonons or spin–orbit coupling, but for the values that name the coupling", "program": "dft"}, "notes": ["HSE06's band edges were sought on its k-mesh, at points where the ground state's bands lie at or near their edges, and where its own levels pointed to a narrower gap. So a place that symmetry doesn't fix is usually taken from those bands, and is only rough.", "Coordinates of k are in the reciprocal axes of the conventional cell."], "values": {"band_gap_eV": 7.12, "gap_type": "indirect", "valence_top_at": "near k = (0.66, −0.33, 0.08)", "conduction_bottom_at": "Γ", "least_direct_gap_eV": 7.31, "least_direct_gap_at": "Γ", "band_gap_with_spin_orbit_eV": 7.12}, "structure": {"cell": {"a": 5.37, "c": 5.565}, "sites": [["Ba", "1a", 0, 0, 0], ["Zn", "2d", "1/3", "2/3", 0.5], ["F", "6k", 0.3799, 0, 0.2948]], "relaxed_in": "r²SCAN", "starting_structure": "a calculated one from the Alexandria database"}, "ground_state": {"method": "r²SCAN", "program": "dft", "energy_above_hull_meV_per_atom": 24, "band_gap_eV": 5.37, "magnetic_order": "none"}, "notes_on_the_results": {"notes": ["Spin–orbit coupling doesn't change the gap in r²SCAN on this structure, and so is taken not to change HSE06's."], "on_the_method": {"known_error": "In our tests on 19 halides to which it gave over 6 eV, HSE06 was 2 eV narrower than the measured gap on average."}}, "run_times": {"this_property": ["HSE06 single point with band energies (9 atoms, 4×4×4 k-mesh, bands at 1 k-point): 12 s on 16 vCPUs (AMD EPYC).", "r²SCAN+SOC single point with band energies (9 atoms, 81 k-points, with a search for the band edges over many further k-points): 8 s on 16 vCPUs (AMD EPYC).", "Together these used 5.3 vCPU-minutes.", "Of these, the runs added for a study of the band edges with spin–orbit coupling (methods run: r²SCAN+SOC) used 2.1 vCPU-minutes.", "A calculation may also rest on runs that weren't added for it."]}}